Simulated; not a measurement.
{"formula": "InP", "space_group": "F-43m", "property": "point defect", "of": {"defect": "Sb on P's site"}, "method": {"name": "HSE06 supercell at one k-point, with the atoms relaxed from where r²SCAN+rVV10 left them after a search in PBEsol, and corrected for its size, with r²SCAN+rVV10's changes of energy in a larger supercell of 128 atoms", "program": "VASP 6.6.1, with our DFT code for the band gap and the permittivities, and pydefect 0.10.1 for the correction", "known_error": "This sort of defect wasn't checked systematically, but donors' levels deeper than 0.1 eV were 0.3 eV from measured ones on average, and anion vacancies' 0.5 eV; those tests had no larger supercell and no relaxation in the hybrid. This method failed a later check on impurities of many sorts, though it would have passed without the cases in Ge. It missed 11 of 52 measured levels, and we allowed at most a fifth. With each missed one put at a band edge, it was off by 17% of the gap on average, and a guess of mid-gap by 24%. That leaves out 54 more, which it hadn't settled or hadn't been run for. Of the 33 in hosts other than Ge it missed 2, and was off by 9%, against that guess's 24%."}, "notes": ["Charges from +2 to −2 were calculated, in a supercell of 54 atoms whose images lie 12.5 Å apart. There, at one mean-value k-point, away from Γ, VASP relaxed 15 defect structures with PBEsol, and then, with r²SCAN+rVV10, the best at each charge that the defect held. A relaxation stops, often at its first step in the second functional, once it is predicted to gain under 4 meV more in the first or 8 meV in the second, and that gain is counted. One that runs out of steps may have up to 50 meV left. The size correction (after Kumagai and Oba) uses a static permittivity of 12.5.", "An electron that might trap itself beside it wasn't sought. Only the nearest neighbours are listed, so longer bonds may be left out."], "caution": "The crystal's structure or ground state is in some doubt; see the notes after the results.", "values": {"host_band_gap_eV": 1.42, "stable_charges": [0], "transition_levels": []}, "structure": {"cell": {"a": 5.886}, "sites": [["In", "4a", 0, 0, 0], ["P", "4c", 0.25, 0.25, 0.25]], "relaxed_in": "r²SCAN+rVV10", "starting_structure": "a measured one from the Crystallography Open Database"}, "ground_state": {"method": "r²SCAN+rVV10", "program": "our DFT code", "energy_above_hull_meV_per_atom": 0, "magnetic_order": "none"}, "notes_on_the_results": {"notes": ["VASP then relaxed the perfect cell and one of the defect's structures in HSE06, on the same lattice but without dispersion forces. The perfect cell's atoms hardly moved. The valence-band top is the perfect cell's highest level, moved by r²SCAN's step from its k-point to the true top, and the gap of 1.4 eV is HSE06's by our DFT code.", "With r²SCAN+rVV10, VASP also relaxed the states that are stable or nearly so in a larger supercell, of 128 atoms whose images lie 16.6 Å apart, and corrected them likewise. That changed their energies by −0.06 eV at 0. HSE06 wasn't run in that cell, and its energies at those charges are given the same changes.", "The defect is neutral at every Fermi level, with no level found in the gap. No positive state was found to be stable in the gap. No negative state was found to be stable in the gap.", "Counting from the valence-band top, the study from r²SCAN+rVV10's energies, in the same gap, has no level in the gap.", "At a charge of 0, it has 4 In at 2.72 Å, where P had 4 In at 2.55 Å.", "The defect's own relaxation in HSE06 gained 0.00 eV at 0.", "The functionals r²SCAN+rVV10, HSE06 and DD-RSH-CAM agree that this defect stays neutral, with no donor or acceptor level. These results aren't independent: each hybrid starts from r²SCAN+rVV10's structures and spins and tries no other charge, and r²SCAN+rVV10 takes HSE06's band edges.", "The remaining notes are on the crystal's structure and ground state.", "At its size, the gap in r²SCAN+rVV10 is typically 20 to 40% too narrow, by our tests, and can be under half the real one."]}, "run_times": {"this_property": ["Our DFT code, r²SCAN single point, 2 runs (2 atoms): 2 s (6×6×6 k-mesh) and 3 s (9×9×9 k-mesh) on 4 vCPUs (Intel Xeon).", "Our DFT code, r²SCAN single point with band energies, 3 runs (2 atoms): from 4 s (7×7×7 k-mesh, bands at 4 k-points) to 7 s (6×6×6 k-mesh, bands at 45 k-points) on 4 vCPUs, summing to 17 s.", "Our DFT code, HSE06 single point with band energies (2 atoms, 7×7×7 k-mesh, bands at 2 k-points): 11 s on 16 vCPUs (AMD EPYC).", "Our DFT code, r²SCAN DFPT Γ-point phonons, permittivity and Born charges with their ground state (2 atoms, 432 k-points, 2,000-point k-mesh for the density and further k-points of its own for the field's response): 14 s on 4 vCPUs (AMD EPYC).", "pydefect, finite-size charge corrections, 13 runs: 2 to 3 s each on 4 vCPUs (AMD EPYC), summing to 29 s.", "Its runs, timed or not, include those on the perfect crystal, and the semilocal search for the defect's structures."]}}